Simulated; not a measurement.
{"formula": "Ca2Cr2O5", "space_group": "Ima2", "property": "electronic permittivity and Born charges", "method": {"name": "HSE06 perturbation theory, with the ions held, on the structure from r²SCAN+U (U = 1 eV on Cr), in its magnetic order", "program": "dft", "known_error": "In our tests of HSE06 on 15 magnetic insulators, beside four in which it gave no value or didn't finish, the electronic permittivity was typically 6% from the measured one, and no crystal's mean error was much over 10%, except in two compounds of Eu, whose values were 20 and 51% too high."}, "notes": ["The indices and the reflectance, at normal incidence, hold well below the gap and above the vibrations, and the polarisability is by Clausius and Mossotti's relation. A single permittivity is a mean over directions, and the single index and the reflectance follow from the mean electronic permittivity. The principal indices are listed lowest first, and the birefringence is their spread.", "Tensors have x along a and y in the plane of a and b, and a Born tensor is that of the atom at its site's listed position, with a row for each direction of the field. An element's sites are numbered in the structure's order.", "The structure's stability wasn't tested in HSE06.", "The remaining notes are on the crystal's structure and ground state.", "In our tests on oxides, the gap in r²SCAN with a U missed measured ones by 0.5 eV on average, and was about as often too wide as too narrow.", "r²SCAN+U can choose the wrong magnetic order, or give one to a crystal that really has none."], "caution": "Some of these results are doubtful; see the notes after them.", "structure": {"cell": {"a": 14.945, "b": 5.521, "c": 5.341}, "sites": [["Ca", "8c", 0.1039, 0.0213, 0], ["Cr", "4a", 0, 0, 0.4953], ["Cr", "4b", 0.25, 0.5663, 0.0489], ["O", "4b", 0.25, 0.6197, 0.4026], ["O", "8c", 0.013, 0.7483, 0.2466], ["O", "8c", 0.1357, 0.0576, 0.4856]], "relaxed_in": "r²SCAN+U (U = 1 eV on Cr)", "starting_structure": "a calculated one from the Materials Project"}, "values": {"electronic_permittivity": 4.23, "refractive_index": 2.06, "principal_refractive_indices": [1.978, 1.99, 2.198], "birefringence": 0.22, "reflectance_below_the_gap": 0.12, "electronic_polarisability_Å3_per_formula_unit": 13.6, "electronic_permittivity_tensor": [[4.83, 0, 0], [0, 3.91, 0], [0, 0, 3.96]], "born_charges_e": [{"site": "Ca", "mean": 2.46, "tensor": [[2.4, 0.13, -0.05], [-0.11, 2.55, 0.02], [-0.12, 0.07, 2.42]]}, {"site": "Cr1", "mean": 3.49, "tensor": [[3.32, 0.2, 0], [-0.35, 3.7, 0], [0, 0, 3.45]]}, {"site": "Cr2", "mean": 3.11, "tensor": [[4.75, 0, 0], [0, 2.11, 0.1], [0, -0.29, 2.48]]}, {"site": "O1", "mean": -2.05, "tensor": [[-1.83, 0, 0], [0, -1.9, -0.54], [0, -0.58, -2.44]]}, {"site": "O2", "mean": -2.41, "tensor": [[-1.69, -0.01, 0], [0.01, -2.85, -0.87], [0.01, -0.93, -2.69]]}, {"site": "O3", "mean": -2.32, "tensor": [[-3.83, 0.63, -0.31], [0.48, -1.65, 0.06], [-0.15, 0.04, -1.48]]}]}, "ground_state": {"method": "r²SCAN+U", "program": "dft", "energy_above_hull_meV_per_atom": 157, "magnetic_order": "antiferromagnetic"}, "notes_on_the_results": {"notes": ["Where the gap without exact exchange is narrow or closed, as it is here, HSE06's electronic permittivity can be far off."]}, "run_times": {"this_property": ["HSE06 single point (36 atoms, 18 k-points, spin-polarised): 1.8 min on 16 vCPUs (AMD EPYC).", "HSE06 DFPT permittivity and Born charges with their ground state (36 atoms, 18 k-points, spin-polarised): 92 min on 32 vCPUs (AMD EPYC).", "Together these used 50 vCPU-hours."]}}